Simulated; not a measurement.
{"title": "the first reaction of F₂ near the Si–Si back bond of (*Si)₃SiF, on Si(111), with one H on each top Si atom", "sort": "an etchant's first reaction at a bond", "process": "chemical etching, by neutral molecules or atoms in a vacuum, with no ions, light or solvent", "equation": "the surface + F₂(g) → F (on a further H66) + F (on a further Si49), with the surface's Si49–H66 parted, which frees HF", "notation": "A star marks an atom that is bound to the rest of the solid, a dot a dangling bond, and (g) one molecule or atom in the gas.", "surface": "Si(111), with one H on each top Si atom. On the reacting Si atom, F took the place of H.", "molecules": ["F₂, fluorine"], "method": {"slab": "The slab was cut from the bulk crystal, with 3 bilayers and an H-capped back. The lowest bilayer and its H are held. For this record DFT relaxed all but the 27 held atoms of the slab's 72 (Si₅₄H₁₇F), in a periodic cell of 11.53 by 11.53 Å at 120° (1.15 nm²) that is 25 Å high.", "dft": "Plane-wave PAW DFT, with a cutoff of 570 eV (around which the plane waves fade out), a 2×2 mesh of k-points shifted from Γ by 0.5 and 0.5 of a step, Gaussian smearing of 0.01 eV and a dipole correction. Each gas is one molecule in a box, at the same cutoff. Structures were converged on r²SCAN+rVV10's own forces, to 0.03 eV/Å unless a doubt says otherwise, by our optimiser, in which a learned potential only chooses the next point. Each energy is then a single point with a search for lower electronic states, magnetic ones included. The values in HSE06-D3(BJ), rev-vdW-DF2, RPBE and ωB97M-V are such single points on r²SCAN+rVV10's structures, and not those methods' own minima or saddles. RPBE has no dispersion term, so can put a state that dispersion binds, as it does a large adsorbed molecule, far too high.", "search": "Paths were searched with the potential PET-MAD (PET-MAD-S 1.6, learned from r²SCAN without spin), with D3(BJ) added. From 7 choices of reacting atoms it relaxed 80 poses with the bonds half made, tried to climb from 16 of them to saddles, and drove the bonds from 10 other starts, and found 10 paths, repeats included. The choices were of these sorts: end on; side on. One of the lowest paths was then tried in DFT. A lower path, or another reaction altogether, may exist. Any barrier between the gas and the path's start wasn't searched for in DFT. Beside those counts, a second search from 40 new starts, with another learned potential, offered DFT no further path. Paths that begin after some other reaction were refused.", "zero_point_terms": "They are harmonic, from the vibrations of 12 atoms at and around the reacting bonds, with all the others held."}, "known_errors": ["Where 17 saddles from the same search were set against experiments, mostly for small molecules on silicon and metals, r²SCAN+rVV10's energy from the gas was off by 0.38 eV on average (70% of their mean size), and too low in 16. Against seven measured activation energies of eliminations from silanes, halodisilanes and germanes in the gas, r²SCAN+rVV10 with zero-point terms was off by 0.18 eV on average (8%), and missed our mark on the changes between like reactions (0.28 eV off, or about 100% of their mean size). On those molecules ωB97M-V (7%) and CCSD(T) (5%) met our marks. The highest step of one atom's removal didn't predict the measured activation energies of eight whole etches of Si and SiO₂, and missed our mark. Three of those, all by halogens or their atoms, had a stage for which no path to a stable product was found, and the other five were off by 0.8 eV on average (about 80%).", "In a random 44 steps with a whole barrier, a harder search from another seed moved that by a mean 0.04 eV (3%), and lowered no highest saddle by over 0.05 eV, but in two it found only a barrier 0.3 or 0.5 eV (5 or 48%) higher. Of eight with a partial or stray path, it lowered one by 1.05 eV (75% of those barriers' mean). Of 11 with no barrier, it gave a saddle in one. ", "Energies are electronic ones, extrapolated to no smearing, with no zero-point, thermal or entropy terms and no spin–orbit coupling. They hold for this slab and coverage, and the slab's size wasn't varied for this case.", "Only this bond was searched, so the etchant may react more easily at another. "], "doubts": ["Some of these results are doubtful; see the notes after them."], "reacting_bonds": {"mechanism_searched": "A search for the cleavage of just this bond found no path from the whole etchant and surface. So this one asked only for one F–F bond's parting beside it, and the equation tells what followed.", "how_the_search_began": "side on", "bonds_to_break": ["F73–F74"], "pairs_that_the_search_drew_together": ["Si46–F73", "Si37–F74"], "bonds_free_to_break_or_stay": ["Si46–Si37"]}, "outcome": "No barrier was found along this path. DFT followed it downhill to the reacted state. It starts 0.07 eV below the reactants apart, with the gas's nearest atom 3.1 Å from one of the surface's.", "values": [{"quantity": "barrier from the path's start to its end", "definition": "No saddle was found, in r²SCAN+rVV10. The other methods didn't test that.", "eV": {"r²SCAN+rVV10": 0.0}}, {"quantity": "reaction energy", "definition": "The energy of the path's end less that of the reactants apart. It's negative where the step releases energy. The product is the minimum in which this path ends, and may not be the lowest.", "eV": {"r²SCAN+rVV10": -6.76, "HSE06-D3(BJ)": -6.75, "rev-vdW-DF2": -6.5, "RPBE": -6.18, "ωB97M-V": -6.81}, "agreement": "The slab's 4 methods with dispersion agree on the sign, and span 0.31 eV, or 5% of r²SCAN+rVV10's value. RPBE, without dispersion, has the same sign as r²SCAN+rVV10.", "zero_point_term_to_add_eV": {"r²SCAN+rVV10": 0.09}}], "states": {"about": "All of these are r²SCAN+rVV10's, unless a key names another method. An atom's number is its place in the cell, and a bonded neighbour is any atom within about 1.3 times the sum of the covalent radii, which at a saddle can be a mere contact. Energies count from the surface before the step, with any arriving gas far away. Stiff vibrations are the harmonic ones above 1300 cm⁻¹, of the atoms around the reacting bonds alone. Bader's charges are left out where their basins were doubtful, and on a slab with covalent bonds between like atoms, where their signs can mislead. Löwdin's are on another scale, and are too positive by the electrons that their orbitals miss, as their mean shows. A slab's gap and edges are those of the whole thin slab at its k-points, surface states and underside included, so they aren't the material's own. Those points omit Γ, so they can overstate even the slab's gap, and serve only to compare states. Where a molecule has no bound empty level, its LUMO is a state of its box. The dipole is the whole cell's, and is positive where its positive end is on top.", "in_order": [{"state": "the surface before the step", "is": "a minimum", "lengths_Å": {"Si46–Si37": 2.35}, "stiff_vibrations_per_cm": [2150, 2153], "bonded_neighbours_Å": {"Si37": "Si46 2.35, Si50 2.35, Si49 2.35, Si31 2.35", "Si46": "F72 1.62, Si37 2.35, Si45 2.35, Si43 2.35"}, "loewdin_charges_e": {"Si37": -0.02, "Si46": 0.7, "mean of all atoms": 0.04}, "gap_eV": {"r²SCAN+rVV10": 1.41, "HSE06-D3(BJ)": 1.84}, "band_edges_from_the_vacuum_eV": {"r²SCAN+rVV10": {"highest_filled": -5.24, "lowest_empty": -3.83}, "HSE06-D3(BJ)": {"highest_filled": -5.48, "lowest_empty": -3.65}}, "dipole_e_Å": -0.13}, {"state": "the arriving gas", "is": "a molecule of F₂", "lengths_Å": {"F73–F74": 1.4}, "bonded_neighbours_Å": {"F73": "F74 1.40", "F74": "F73 1.40"}, "loewdin_charges_e": {"F73": 0.02, "F74": 0.02, "mean of all atoms": 0.02}, "homo_lumo_gap_eV": {"r²SCAN+rVV10": 4.73, "HSE06-D3(BJ)": 7.19}}, {"state": "the path's start", "is": "no minimum, but the point from which DFT's free relaxation began, as the potential's search placed it", "energy_eV": -0.07, "lengths_Å": {"F73–F74": 1.4, "Si46–F73": 4.45, "Si37–F74": 4.58, "Si46–Si37": 2.35}}, {"state": "the path's end", "is": "a minimum", "energy_eV": -6.76, "lengths_Å": {"F73–F74": 4.58, "Si46–F73": 4.2, "Si37–F74": 6.83, "Si46–Si37": 2.35}, "stiff_vibrations_per_cm": [2159, 3866], "bonded_neighbours_Å": {"Si37": "Si50 2.35, Si46 2.35, Si49 2.35, Si31 2.36", "Si46": "F72 1.61, Si45 2.35, Si43 2.35, Si37 2.35", "F73": "Si49 1.61", "F74": "H66 0.93"}, "loewdin_charges_e": {"Si37": -0.06, "Si46": 0.71, "F73": -0.48, "F74": -0.46, "mean of all atoms": 0.04}, "gap_eV": {"r²SCAN+rVV10": 1.4, "HSE06-D3(BJ)": 1.83}, "dipole_e_Å": -0.41, "other_bonds_since_the_reactants": "Si49–F73 and H66–F74 formed, and Si49–H66 parted"}]}, "structures": {"about": "Positions in Å of the reacting groups and the atoms that hold them, with the vacuum along +z. The minima and saddles are r²SCAN+rVV10's. The slab is periodic in its plane, so two bonded atoms may be printed a cell apart.", "the path's start": "Si31 5.77 5.55 11.42; Si37 5.77 5.55 13.77; Si43 1.92 5.55 13.77; Si45 3.85 2.21 13.77; Si46 3.85 4.44 14.51; Si49 7.69 4.44 14.54; Si50 5.77 7.77 14.54; H66 7.69 4.44 16.03; F72 3.84 4.43 16.13; F73 4.51 6.24 18.53; F74 5.74 5.59 18.35", "the path's end": "Si31 5.77 5.55 11.41; Si37 5.77 5.55 13.77; Si43 1.92 5.55 13.75; Si45 3.85 2.21 13.76; Si46 3.84 4.43 14.50; Si49 7.70 4.44 14.51; Si50 5.77 7.77 14.54; H66 8.50 0.50 16.99; F72 3.82 4.43 16.12; F73 7.71 4.44 16.13; F74 7.78 0.02 17.33"}, "notes_on_the_results": {"doubts": ["By the path's end, Si49–H66 parted too. The search didn't ask for that, and the energies include it."]}, "run_times": ["r²SCAN+rVV10 relaxation, with the learned potential PET-MAD choosing the steps, 5 runs (72 to 74 atoms): 26 to 48 s each on 16 vCPUs (AMD EPYC, Intel Xeon).", "r²SCAN+rVV10 single point, with a search for lower electronic states, 7 runs (72 to 74 atoms): 39 to 96 s each on 16 vCPUs (AMD EPYC, Intel Xeon).", "search for the step's paths with the learned potential PET-MAD and D3(BJ), 2 runs (74 atoms): 565 to 1,948 s each on 16 vCPUs (AMD EPYC).", "starts for a second search with the learned potential PET-MAD and D3(BJ), 2 runs (74 atoms): 120 to 208 s each on 8 vCPUs (AMD EPYC, Intel Xeon).", "searches for saddles and their ends with a learned potential, and not DFT, 2 runs (74 atoms): 196 to 313 s each on one shared H100.", "search for the lowest product with the learned potential PET-MAD and D3(BJ) (74 atoms): 148 s on 16 vCPUs (AMD EPYC).", "r²SCAN+rVV10 relaxation of a molecule in the DFT code, with the learned potential PET-MAD choosing the steps (2 atoms): 16 s on 8 vCPUs (AMD EPYC).", "r²SCAN+rVV10 single point of a molecule in the DFT code, with a search for lower electronic states (2 atoms): 18 s on 8 vCPUs (AMD EPYC).", "rev-vdW-DF2 single point of a molecule in the DFT code, with a search for lower electronic states (2 atoms): 8 s on 8 vCPUs (AMD EPYC).", "RPBE single point of a molecule in the DFT code, with a search for lower electronic states (2 atoms): 5 s on 8 vCPUs (AMD EPYC).", "HSE06-D3(BJ) single point of a molecule in the DFT code, with a search for lower electronic states (2 atoms): 14 s on 8 vCPUs (AMD EPYC).", "ωB97M-V single point of a molecule in the DFT code, with a search for lower electronic states (2 atoms): 33 s on 8 vCPUs (AMD EPYC).", "rev-vdW-DF2 single point, with a search for lower electronic states, 4 runs (72 to 74 atoms): 28 to 41 s each on 16 vCPUs (AMD EPYC).", "RPBE single point, with a search for lower electronic states, 4 runs (72 to 74 atoms): 21 to 32 s each on 16 vCPUs (AMD EPYC).", "HSE06-D3(BJ) single point, with a search for lower electronic states, 4 runs (72 to 74 atoms): 13 to 19 s each on one H200.", "ωB97M-V single point, with a search for lower electronic states, 3 runs (72 to 74 atoms): 36 to 40 s each on one H200.", "r²SCAN+rVV10 force constants by finite differences in the DFT code, 4 runs (72 to 74 atoms): 272 to 398 s each on 16 vCPUs (AMD EPYC).", "r²SCAN+rVV10 force constants by finite differences in the DFT code (2 atoms): 20 s on 8 vCPUs (AMD EPYC).", "r²SCAN+rVV10 search for saddles and their ends in the DFT code, with the learned potential PET-MAD choosing the steps (74 atoms): 268 s on 16 vCPUs (AMD EPYC).", "ωB97M-V single point, with a search for lower electronic states (72 atoms): 43 s on one H100.", "search for open lines to the bond with the learned potential PET-MAD and D3(BJ) (74 atoms): 353 s on 16 vCPUs (Intel Xeon).", "search for an intact product with the learned potential PET-MAD and D3(BJ) (74 atoms): 234 s on 16 vCPUs (AMD EPYC)."]}